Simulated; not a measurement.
{"formula": "MgZn2P2", "space_group": "P-3m1", "property": "electronic permittivity and Born charges", "method": {"name": "HSE06 perturbation theory, with the ions held, on the structure from r²SCAN", "program": "dft", "known_error": "In our tests of HSE06 on 19 crystals without moments, the electronic permittivity was typically 2% from the measured one, and at worst 35% too low."}, "notes": ["The indices and the reflectance, at normal incidence, hold well below the gap and above the vibrations, and the polarisability is by Clausius and Mossotti's relation. A single permittivity is a mean over directions, and the single index and the reflectance follow from the mean electronic permittivity. The principal indices are listed lowest first, and the birefringence is their spread.", "Tensors have x along a and y in the plane of a and b, and a Born tensor is that of the atom at its site's listed position, with a row for each direction of the field.", "The structure's stability wasn't tested in HSE06."], "caution": "Some of these results are doubtful; see the notes after them.", "values": {"electronic_permittivity": 10.1, "refractive_index": 3.18, "principal_refractive_indices": [3.181, 3.183, 3.183], "birefringence": 0.003, "reflectance_below_the_gap": 0.272, "electronic_polarisability_Å3_per_formula_unit": 15.5, "electronic_permittivity_tensor": [[10.1, 0, 0], [0, 10.1, 0], [0, 0, 10.1]], "born_charges_e": [{"site": "Mg", "mean": 2.94, "tensor": [[2.72, 0, 0], [0, 2.72, 0], [0, 0, 3.36]]}, {"site": "Zn", "mean": 1.83, "tensor": [[1.94, 0, 0], [0, 1.94, 0], [0, 0, 1.61]]}, {"site": "P", "mean": -3.29, "tensor": [[-3.3, 0, 0], [0, -3.3, 0], [0, 0, -3.29]]}]}, "structure": {"cell": {"a": 3.922, "c": 6.484}, "sites": [["Mg", "1a", 0, 0, 0], ["Zn", "2d", "1/3", "2/3", 0.3675], ["P", "2d", "1/3", "2/3", 0.7562]], "relaxed_in": "r²SCAN", "starting_structure": "a calculated one, made by putting other elements into a structure from the Materials Project or the Crystallography Open Database and relaxing it with the learned potential PET-OMat"}, "ground_state": {"method": "r²SCAN", "program": "dft", "energy_above_hull_meV_per_atom": 0, "magnetic_order": "none"}, "notes_on_the_results": {"notes": ["Where the gap without exact exchange is narrow or closed, as it is here, HSE06's electronic permittivity can be far off.", "The remaining notes are on the crystal's structure and ground state.", "At its size, the gap in r²SCAN is typically 20 to 40% too narrow, by our tests, and can be under half the real one."]}, "run_times": {"this_property": ["HSE06 single point (5 atoms, 75 k-points): 4 s on 16 vCPUs (AMD EPYC).", "HSE06 DFPT permittivity and Born charges with their ground state (5 atoms, 75 k-points, 600-point k-mesh for the field's response in a reduced basis, 1,568-point k-mesh for the sum of the electric susceptibility, 18-point k-mesh for the exact exchange in that response): 3.1 min on 16 vCPUs (AMD EPYC).", "Together these used 51 vCPU-minutes."]}}